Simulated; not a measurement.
{"formula": "Mg9Si5", "space_group": "P6_3/m", "property": "barrier to an atom's migration", "of": {"atom": "Mg", "mechanism": "vacancy", "path": "the easiest"}, "method": {"name": "a search for hops in the learned potential PET-MAD, which gave no path to be calculated in r²SCAN", "program": "UPET 0.3.1 and ASE 3.30", "known_error": "Neutral vacancies in crystals with a gap weren't tested against measurements, but plain r²SCAN missed 15 measured barriers of other vacancies by 0.12 eV on average."}, "notes": ["Within one search, any second potential only recalculates the energies, with no atom moved, and its figures aren't given here."], "caution": "Some of these results are doubtful; see the notes after them.", "values": {"barrier_eV": null}, "structure": {"cell": {"a": 7.14, "c": 12.289}, "sites": [["Mg", "6h", 0.3457, 0.0719, 0.25], ["Mg", "12i", 0.0841, 0.6787, 0.0832], ["Si", "2c", "1/3", "2/3", 0.25], ["Si", "4e", 0, 0, 0.1006], ["Si", "4f", "1/3", "2/3", 0.587]], "relaxed_in": "r²SCAN", "starting_structure": "a calculated one from the Materials Project"}, "ground_state": {"method": "r²SCAN", "program": "dft", "energy_above_hull_meV_per_atom": 70, "magnetic_order": "none"}, "notes_on_the_results": {"notes": ["No barrier is given, since in the learned potential PET-MAD the atoms round the vacancy rearrange too far for it to be followed from site to site, which can be a sign that the crystal itself is unstable. That rests on structures that the potential relaxed and DFT didn't.", "The remaining notes are on the crystal's structure and ground state.", "Learned potentials relaxed some other structures of this formula and put them higher, and DFT didn't calculate them, so one may still be lower.", "In r²SCAN, a gap as narrow as this crystal's is often half the real one, or less."]}, "run_times": {"this_property": ["The learned potential PET-MAD, relaxations and nudged elastic bands for a vacancy's hops, unfinished (83 atoms): 6.3 min on 16 vCPUs (AMD EPYC)."]}}